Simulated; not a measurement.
{"formula": "Ti3VRu4", "space_group": "Pmmm", "property": "Mössbauer parameters", "of": {"nucleus": "99Ru"}, "method": {"name": "r²SCAN", "program": "dft", "known_error": "In our tests its isomer shifts missed 11 measured ones by 0.06 mm/s on average, of a range of 1.9."}, "notes": ["The parameters are for atoms at rest. Velocities are for the γ ray of 89.4 keV. The coupling is eQVzz, for the excited level's tabulated quadrupole moment Q of +231 mb (Stone, IAEA, INDC(NDS)-0833, 2021). A site's number counts its element's sites in the structure's order.", "The hyperfine field rests on the calculated magnetic order, leaves out its orbital and dipolar parts, which can be as large, and isn't given as a value. In our tests on two oxides, with parallel spins, it was 0.9 and 2.9 times the measured one.", "The isomer shift is against Ru metal, from the density at the nucleus by a straight line that is fitted to the measured shifts of 11 sites. Four of those are complex ions, which we calculated in salts of our own choice. We haven't compared this nucleus's calculated couplings with measured ones.", "The gradients are those of the magnetic state, whose order, uneven filling of the orbitals or slight distortion can give a site a gradient or an asymmetry that the structure's symmetry forbids.", "The remaining notes are on the crystal's structure and ground state.", "r²SCAN can give a metal moments that are too large, or that the real one lacks, and can choose the wrong order."], "values": {"sites": {"Ru1": {"isomer_shift_mm_per_s": 0.02, "quadrupole_coupling_mm_per_s": -0.09, "Vzz_1e21_V_per_m2": -1.1, "asymmetry": 0.79, "Vzz_axis": "along a", "contact_hyperfine_field_T": null}, "Ru2": {"isomer_shift_mm_per_s": 0.05, "quadrupole_coupling_mm_per_s": -0.18, "Vzz_1e21_V_per_m2": -2.33, "asymmetry": 0.27, "Vzz_axis": "along b", "contact_hyperfine_field_T": null}, "Ru3": {"isomer_shift_mm_per_s": 0.04, "quadrupole_coupling_mm_per_s": -0.05, "Vzz_1e21_V_per_m2": -0.68, "asymmetry": 0.09, "Vzz_axis": "along c", "contact_hyperfine_field_T": null}}, "mean_isomer_shift_mm_per_s": 0.04}, "structure": {"cell": {"a": 3.053, "b": 4.307, "c": 8.616}, "sites": [["Ti", "1a", 0, 0, 0], ["Ti", "2r", 0, 0.5, 0.2542], ["V", "1c", 0, 0, 0.5], ["Ru", "1f", 0.5, 0.5, 0], ["Ru", "1h", 0.5, 0.5, 0.5], ["Ru", "2s", 0.5, 0, 0.2524]], "relaxed_in": "r²SCAN", "starting_structure": "a calculated one from the Alexandria database"}, "ground_state": {"method": "r²SCAN", "program": "dft", "energy_above_hull_meV_per_atom": 11, "magnetic_order": "antiferromagnetic"}, "notes_on_the_results": {"notes": ["At Ru1 the calculation gives a contact hyperfine field of zero.", "At Ru2 the calculation gives a contact hyperfine field of zero.", "At Ru3 the calculation gives a contact hyperfine field of size 1.0 T.", "By Löwdin's projections, Ru1's d orbitals hold 7.42 electrons, and dxy + dx²−y² − (dxz + dyz)/2 − dz² is −0.01, with z along the axis of Vzz; Ru2's d orbitals hold 7.41 electrons, and dxy + dx²−y² − (dxz + dyz)/2 − dz² is +0.04, with z along the axis of Vzz; Ru3's d orbitals hold 7.41 electrons, and dxy + dx²−y² − (dxz + dyz)/2 − dz² is +0.03, with z along the axis of Vzz. These counts move charge from anions to cations, so they compare only between sites with like neighbours, and to about 0.03 electron. A positive imbalance makes Vzz more positive, but uneven p orbitals, which aren't counted, often outweigh it."]}, "run_times": {"this_property": ["r²SCAN single point with electric field gradients, 2 runs (16 atoms, spin-polarised): 60 s (352 k-points) and 1.9 min (816 k-points) on 16 vCPUs (AMD EPYC).", "r²SCAN single point (16 atoms, 352 k-points, spin-polarised): 81 s on 16 vCPUs (AMD EPYC).", "Together these used 68 vCPU-minutes."]}}